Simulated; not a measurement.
{"subject": "Diffusion of one Ir adatom on Ni(100)", "series": ["Adatoms on Ni(100), in which the adatom changes", "Ir adatoms on metals' fcc (100) faces, in which the substrate's metal changes"], "substrate": "The cell has Ni₈₀ and one adatom, in 10.05 × 10.05 Å at 90°, and is 23.0 Å high. It was cut from the fcc crystal (a = 3.554 Å in RPBE), with close-packed rows along x, and its lowest 32 atoms are held. In RPBE the slab's moments of over 0.3 μB are all parallel. The clean slab was relaxed in each semilocal method, also from one random shake, which found nothing lower by over 0.02 eV. No other reconstruction was tried, whatever the real face does.", "method": {"RPBE": "Plane-wave PAW in the DFT code, with a cutoff of 420 eV (the middle of a smooth one), 3 × 3 k-points centred on Γ, Gaussian smearing of 0.15 eV extrapolated to zero, and a dipole correction. Spin is collinear, with a free moment. Each site and saddle is converged to 0.03 eV/Å on DFT's own forces, and each saddle's DFT curvature along its path is negative or nearly zero, unless a doubt says otherwise. Forces had an SCF tolerance of 1e-6 eV an atom, which is looser than the default. Each energy had the default, and the program's search for lower electronic states. In a magnetic slab that search keeps the order of the slab's moments.", "r²SCAN+rVV10": "Converged in the same way at its own lattice constant (-2.5%), with a cutoff of 570 eV. Its points began at RPBE's, and it had no search of its own for other sites or paths.", "search": "The learned potential PET-OMat-S v1.0.0, corrected to this case's 17 RPBE points, proposed the structures. From 5 unlike places it found 1 site and traced 1 path between sites, and 2 exchanges with one surface atom, of which DFT followed the lowest if it came within about 0.6 eV of the hops. Every energy here is DFT's, but which sites a saddle joins, and the stability of each point in other directions, rest on that corrected potential.", "left_out": "The energies have no zero-point or thermal part, and no spin–orbit coupling. The cell is neutral, and the surface has no defects but those named."}, "known_errors": ["Against 87 measured barriers on flat faces, mostly of metals, r²SCAN+rVV10's median error is 26% (0.08 eV), more often too high than too low, which misses our mark of 20%. Between cases that share an adatom or a substrate and differ by over 0.1 eV, it has the right order in 169 of 186 pairs, with a mean error of 47% of the mean difference. The measurements have errors too, and those of different laboratories sometimes differ severalfold. On the 67 that all three have, the median errors are 25% in r²SCAN+rVV10, 26% in PBEsol and 19% in RPBE.", "Against 26 measured adsorption energies of metal atoms, nearly all on metals, r²SCAN+rVV10's median error is 26% (0.53 eV; always guessing the measured median gives 15%), and it binds too strongly in 21. That misses our mark of 10%.", "A harder search from other starts, begun on another potential, was made for 24 random cases of this sort. It changed none of 31 barriers by over 0.03 eV, and 2 more had a value in only one of the searches. Rearranged structures are only met by chance, and it met one over 0.1 eV below the usual search's lowest in 1 of those cases. In one its lowest site was 1.6 eV (20%) higher.", "In 15 random cases on flat metals, two more layers with a finer k-mesh and more vacuum changed barriers by a mean of 0.01 eV (2% of their mean size) and at most 0.03 eV, and adsorption energies by a mean of 0.04 eV (1% or less of their mean size) and at most 0.14 eV. In 1 case the larger cell gave no barrier. In one more the two cells' lowest sites were unlike structures, 2.8 eV apart.", "In 11 random cases on flat metals, a wider cell changed barriers by a mean of 0.01 eV (3% of their mean size) and at most 0.07 eV, and adsorption energies by a mean of 0.04 eV (1% of their mean size) and at most 0.11 eV. In one more the two cells' lowest sites were unlike structures, 1.1 eV apart."], "meanings": "An adsorption energy is from the clean slab and the free atom, and is negative where the atom binds. A barrier for hopping is the highest saddle on the lowest route that was found from the adatom's lowest site to a copy of it, less that site's energy. A structure counts as rearranged, and not as a site, if an atom of the slab has left its place, or if the adatom lies over 2 Å below where it would touch the slab from above (by covalent radii). In an exchange the adatom takes a surface atom's place, and that atom becomes the adatom. Its barrier also counts from the lowest site.", "energies_eV": {"barrier for hopping, in the easiest direction": {"RPBE": 1.115, "r²SCAN+rVV10": 1.175}, "barrier for exchange with a surface atom": {"RPBE": 0.942, "r²SCAN+rVV10": 1.053}, "adsorption energy": {"RPBE": -5.272, "r²SCAN+rVV10": -6.236}}, "rates_per_second": {"about": "At 25, 100, 250 and 400 °C, for crossing one copy of that saddle from the site that its barrier counts from, by transition-state theory with no tunnelling or recrossing. Every method takes RPBE's prefactors, which treat the adatom alone, on a held slab, as a quantum harmonic oscillator. The prefactors haven't been checked against measurements, and an error of 0.1 eV in a barrier changes a rate 49-fold at 25 °C and 5.6-fold at 400 °C.", "hopping, in the easiest direction": {"prefactor": "2.5e12, 2.5e12, 2.5e12, 2.5e12 (from vibrations of 2.9, 2.9 and 4.1 THz at the site, and 3.2 and 4.4 THz across the saddle)", "RPBE": "3.5e-7, 2.2e-3, 4.5e1, 1.1e4", "r²SCAN+rVV10": "3.4e-8, 3.3e-4, 1.2e1, 3.9e3"}, "exchange with a surface atom": {"prefactor": "2.5e12, 2.5e12, 2.5e12, 2.5e12 (assumed to be that for hopping in the easiest direction, so these rates may be tenfold off or more)", "RPBE": "3.0e-4, 4.7e-1, 2.1e3, 2.2e5", "r²SCAN+rVV10": "3.9e-6, 1.5e-2, 1.8e2, 3.2e4"}}, "routes_in_RPBE": {"barrier for hopping, in the easiest direction": "Routes of this height span the whole plane. On the corrected potential one of them has 1 move, of 2.5 Å, and advances by (0.0, 2.5) Å.", "barrier for exchange with a surface atom": "On the corrected potential the Ni atom that is pushed out ends 3.6 Å from where the adatom was."}, "sites_and_saddles_in_RPBE": {"lowest site": {"place": "a fourfold hollow", "nearest_neighbours_A": "4 Ni at 2.39", "height_over_the_clean_slab's_outermost_atom_A": 1.61, "most_displaced_atom_of_the_slab": "Ni, by 0.11 Å", "adatom's_Bader_charge_e": -0.38, "adatom's_Hirshfeld_moment_muB_along_the_top_layer's": 1.43, "change_in_the_work_function_eV": -0.16, "atoms_around_the_adatom_A": "Ir 0.00 0.00 0.00; Ni -1.30 1.30 -1.53; Ni -1.30 -1.31 -1.53; Ni 1.31 1.30 -1.52; Ni 1.31 -1.31 -1.52; Ni 0.00 0.00 -3.30; Ni -2.51 0.00 -3.32; Ni 0.00 2.51 -3.32; Ni 0.00 -2.51 -3.32; Ni 2.51 0.00 -3.32"}, "saddle of the hop": {"energy_over_the_lowest_site_eV": 1.115, "place": "a bridge", "nearest_neighbours_A": "2 Ni at 2.27", "height_over_the_clean_slab's_outermost_atom_A": 1.74, "most_displaced_atom_of_the_slab": "Ni, by 0.17 Å", "adatom's_Bader_charge_e": -0.32, "adatom's_Hirshfeld_moment_muB_along_the_top_layer's": 1.63, "change_in_the_work_function_eV": -0.16, "adatom's_rough_share_of_the_motion_along_the_path": 0.9, "atoms_around_the_adatom_A": "Ir 0.00 0.00 0.00; Ni 1.42 0.00 -1.78; Ni -1.42 0.00 -1.77; Ni 1.25 2.48 -1.68; Ni -1.25 -2.48 -1.68; Ni -1.25 2.48 -1.68; Ni 1.25 -2.48 -1.68; Ni 0.00 1.26 -3.46; Ni 0.00 -1.26 -3.46"}, "saddle of the exchange": {"energy_over_the_lowest_site_eV": 0.942, "nearest_neighbours_A": "1 Ni at 2.31, 2 Ni at 2.32, 1 Ni at 2.56, 1 Ni at 2.65", "height_over_the_clean_slab's_outermost_atom_A": 1.03, "most_displaced_atom_of_the_slab": "Ni, by 1.50 Å, with its neighbours 2 Ni at 2.26, 1 Ir at 2.31, 1 Ni at 2.56 Å", "adatom's_Bader_charge_e": -0.39, "adatom's_Hirshfeld_moment_muB_along_the_top_layer's": 1.21, "change_in_the_work_function_eV": 0.07, "adatom's_rough_share_of_the_motion_along_the_path": 0.43, "atoms_around_the_adatom_A": "Ir 0.00 0.00 0.00; Ni -1.64 -1.63 -0.06; Ni -0.95 1.87 -1.00; Ni 1.87 -0.95 -1.00; Ni 1.68 1.68 -0.96; Ni 0.37 0.37 -2.60; Ni 0.45 -2.11 -2.71; Ni -2.11 0.45 -2.71; Ni -0.75 -3.47 -1.05; Ni -3.47 -0.75 -1.05; Ni -2.05 -2.05 -2.67; Ni -3.40 1.73 -1.06; Ni 1.73 -3.40 -1.06; Ni 2.92 0.43 -2.76; Ni 0.43 2.93 -2.76"}, "end of the exchange": {"nearest_neighbours_A": "1 Ni at 2.41, 2 Ni at 2.51, 3 Ni at 2.55, 1 Ni at 2.56, 2 Ni at 2.58", "height_over_the_clean_slab's_outermost_atom_A": 0.11, "most_displaced_atom_of_the_slab": "Ni, by 2.47 Å, with its neighbours 1 Ni at 2.39, 1 Ir at 2.41, 2 Ni at 2.42 Å", "place": "in the place of the atom that it pushed out", "adatom's_Bader_charge_e": -0.47, "adatom's_Hirshfeld_moment_muB_along_the_top_layer's": 0.8, "change_in_the_work_function_eV": -0.21, "atoms_around_the_adatom_A": "Ir 0.00 0.00 0.00; Ni -1.31 -1.31 1.54; Ni -0.01 2.50 -0.10; Ni 2.50 -0.01 -0.10; Ni -1.27 1.25 -1.82; Ni 1.25 -1.27 -1.82; Ni -1.28 -1.28 -1.81; Ni 1.26 1.26 -1.85; Ni -0.01 -2.58 -0.06; Ni -2.58 -0.01 -0.06; Ni 2.51 2.51 -0.11; Ni -2.53 2.50 -0.11; Ni 2.50 -2.53 -0.11; Ni -2.56 -2.56 -0.07; Ni -0.02 -0.02 -3.63"}}, "clean_surface": {"work_function_eV": {"RPBE": 4.72, "r²SCAN+rVV10": 5.06}, "top_layer's_d_band_centre_from_the_Fermi_level_eV": {"RPBE": {"Ni": -1.35}}, "largest_Hirshfeld_moment_of_an_atom_muB": {"RPBE": 0.75, "r²SCAN+rVV10": 0.79}}, "free_atom": {"moment_muB": {"RPBE": 3.0, "r²SCAN+rVV10": 3.0}}, "run_times": ["r²SCAN+rVV10 relaxation of a bulk metal in the DFT code (1 atoms): 9 s on 8 vCPUs (AMD EPYC).", "r²SCAN+rVV10 relaxation of a clean slab (80 atoms): 512 s on 16 vCPUs (AMD EPYC).", "RPBE relaxation of a bulk metal in the DFT code (1 atoms): 8 s on 8 vCPUs (AMD EPYC).", "RPBE relaxation of a clean slab, 2 runs (80 atoms): 27 to 224 s each on 16 vCPUs (AMD EPYC).", "search for sites and paths on the learned potential PET-OMat-S v1.0.0 (81 atoms): 91 s on 8 vCPUs (AMD EPYC).", "RPBE single points that steer the search in the DFT code, 4 runs (81 atoms): 10 to 15 s each on one H100.", "search for sites and paths on the learned potential PET-OMat-S v1.0.0, corrected to the DFT points so far, 3 runs (81 atoms): 109 to 117 s each on 8 vCPUs (AMD EPYC, Intel Xeon).", "RPBE points that settle a minimum, and its search for lower states, in the DFT code, 2 runs (81 atoms): 41 to 52 s each on one H100.", "RPBE points that settle a saddle, and its search for lower states, in the DFT code, 2 runs (81 atoms): 35 to 39 s each on one H100.", "RPBE single point of a clean slab, with the search for lower states, in the DFT code (80 atoms): 217 s on 16 vCPUs (AMD EPYC).", "RPBE states of a free atom in the DFT code (1 atoms): 49 s on 8 vCPUs (AMD EPYC).", "RPBE single points for the adatom's vibrations in the DFT code, 2 runs (81 atoms): 30 to 44 s each on one H100.", "r²SCAN+rVV10 single point of a clean slab, with the search for lower states, in the DFT code (80 atoms): 42 s on one H100.", "r²SCAN+rVV10 states of a free atom in the DFT code (1 atoms): 242 s on 8 vCPUs (AMD EPYC).", "r²SCAN+rVV10 points that settle a minimum, and its search for lower states, in the DFT code (81 atoms): 59 s on one H100.", "r²SCAN+rVV10 points that settle a saddle, and its search for lower states, in the DFT code, 2 runs (81 atoms): 70 to 75 s each on one H100."]}